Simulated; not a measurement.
{"formula": "SrGeMoO5", "space_group": "C2/c", "property": "orbital make-up of the electronic states", "method": {"name": "r²SCAN+U (U = 2.7 eV on Mo), with Löwdin's projections of the states", "program": "our DFT code", "known_error": "In our tests on eleven compounds of Cr to Ni, VASP's U, which acts on other orbitals than our DFT code's, gave the d states 1 to 9 points more of the valence edge, in one made the lowest empty state another band's, and moved the d states' centre up by up to 0.4 eV and the anion's p down by up to 0.6 in the five where those were compared, while another choice of orbitals often changes a share by 10 to 60% of itself."}, "notes": ["Our DFT code projects the states on free atoms' orbitals, made orthogonal by Löwdin's method, and our own script averages over energy, so counts and shares are approximate.", "A shell's centre is the mean energy of the middle 80% of its filled states, over all its element's atoms, and its marks are the means around their 10% and 90% points. Its count includes its share of the bonds, so a formally empty shell has one too.", "What a shell has below the lowest energy that is counted, as in the 2s bands of N, O and F, is left out, so its count can be short.", "Energies are from the valence-band top, and states are counted down to −12 eV, or −17 for Ge 4s. A shell may have gaps between its marks, so its centre is a mean and needn't be a level. Weight in a distant band can pull a mark far out, and the centre too.", "The U lowers the filled states of the shell that it acts on and raises the empty ones, so these figures depend on its size.", "The shares of the highest filled and the lowest empty state are means over any states that are degenerate with them. Those within 0.3 eV can differ, since a flatter band nearby can outweigh that state.", "The rest of the states lies in shells that aren't named, such as most elements' outer s, or in no orbital, as between the atoms. Most metals' empty p shells aren't projected on, so their neighbours' counts and shares take in part of that weight.", "The empty d shell of Sr is projected on for the shares, and not for the counts.", "The d shell of Sr is wide enough to take in part of the neighbours' states, so its weight in the filled states can be too high.", "The remaining notes are on the crystal's structure and ground state.", "The gap in r²SCAN+U may be too narrow, but a U on Mo or W can also open a gap in a crystal that is really a metal.", "r²SCAN+U can choose the wrong magnetic order, or give one to a crystal that really has none."], "caution": "The crystal's structure or ground state is in some doubt; see the notes after the results.", "structure": {"cell": {"a": 6.908, "b": 9.26, "c": 7.365, "beta": 114.06}, "sites": [["Sr", "4e", 0, 0.3316, 0.25], ["Ge", "4e", 0, 0.6861, 0.25], ["Mo", "4a", 0, 0, 0], ["O", "4e", 0, 0.0599, 0.25], ["O", "8f", 0.1027, 0.2111, 0.609], ["O", "8f", 0.188, 0.4335, 0.9153]], "relaxed_in": "r²SCAN+U (U = 2.7 eV on Mo)", "starting_structure": "a calculated one from the Alexandria database"}, "values": {"filled_shells": {"Ge 4s": {"electrons_per_atom": 0.5, "centre_eV": -8.8, "lower_mark_eV": -9.0, "upper_mark_eV": -7.3}, "Ge 4p": {"electrons_per_atom": 1.0, "centre_eV": -5.81, "lower_mark_eV": -6.6, "upper_mark_eV": -3.7}, "Mo 4d": {"electrons_per_atom": 3.7, "centre_eV": -4.09, "lower_mark_eV": -6.9, "upper_mark_eV": -0.5}, "O 2p": {"electrons_per_atom": 5.0, "centre_eV": -4.16, "lower_mark_eV": -6.8, "upper_mark_eV": -2.6}}, "shares_within_0.3_eV_of_the_valence_band_top_percent": {"Mo 4d": 55, "O 2p": 40, "Sr 4d": 1, "Ge 4p": 1, "the rest": 3}, "shares_within_0.3_eV_of_the_conduction_band_bottom_percent": {"Mo 4d": 64, "O 2p": 28, "Sr 4d": 1, "Ge 4s": 1, "Ge 4p": 1, "the rest": 4}, "shares_of_the_highest_filled_state_percent": {"Mo 4d": 52, "O 2p": 42, "Sr 4d": 1, "Ge 4p": 1, "the rest": 3}, "shares_of_the_lowest_empty_state_percent": {"Mo 4d": 66, "O 2p": 25, "Ge 4s": 1, "Sr 4d": 1, "the rest": 7}}, "ground_state": {"method": "r²SCAN+U", "program": "our DFT code", "energy_above_hull_meV_per_atom": 0, "magnetic_order": "antiferromagnetic"}, "notes_on_the_results": {"notes": ["The remaining notes are on the crystal's structure and ground state.", "The electrons with a U may settle in several states, and this is the lowest that a search found in this cell."]}, "run_times": {"this_property": ["Our DFT code, r²SCAN+U single point with density of states, 2 runs (32 atoms, 48 k-points, 486-point k-mesh for the density of states, spin-polarised): 2.8 to 5.6 min each on 16 vCPUs (AMD EPYC).", "Of these, the runs added for the analysis of the shells (methods run: r²SCAN+U) used 90 vCPU-minutes.", "Of these, the runs added for the analysis of the band edges (methods run: r²SCAN+U) used 45 vCPU-minutes.", "A calculation may also rest on runs that weren't added for it."]}}